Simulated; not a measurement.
{"formula": "BeCdGe2P4", "space_group": "I-4", "property": "piezoelectric response", "method": {"name": "r²SCAN, from the Berry phases and stresses of strained cells, the Born charges and the vibrations at Γ, at 0 K", "program": "dft", "known_error": "In our tests of r²SCAN on three crystals like wurtzite, d₃₃ was 2 to 20% from the measured one, and a soft crystal's coefficients, or those whose electrons' and atoms' parts largely cancel, can be much further off."}, "notes": ["The coefficients are the independent ones of one domain, in Voigt's notation, with x along a and y in the plane of a and b. e is for a held strain, and d for a free crystal. Both change sign in the inverted crystal.", "The remaining notes are on the crystal's structure and ground state.", "The gap in r²SCAN is typically 20 to 30% too narrow, by our tests."], "caution": "Some of these results are doubtful; see the notes after them.", "values": {"largest_longitudinal_e_C_per_m2": 0.09, "largest_longitudinal_d_pC_per_N": 0.7, "largest_shear_d_pC_per_N": 2.0, "size_of_hydrostatic_d_pC_per_N": 0.0, "largest_longitudinal_g_mV_m_per_N": 6.6, "largest_thickness_coupling_k2_percent": 0.0, "largest_shear_thickness_coupling_k2_percent": 0.1, "largest_clamped_film_e31f_C_per_m2": 0.11, "largest_harvesting_figure_GPa": 0.11, "e_C_per_m2": {"e14": 0.06, "e15": 0.0, "e31": 0.05, "e36": 0.1}, "d_pC_per_N": {"d14": 0.9, "d15": 0.1, "d31": 0.6, "d36": 1.5}, "elastic_constants_GPa": {"C11": 129, "C12": 55.8, "C13": 58.1, "C33": 132, "C44": 65.0, "C66": 63.6, "C16": 0.7}}, "structure": {"cell": {"a": 5.444, "c": 10.735}, "sites": [["Be", "2a", 0, 0, 0], ["Cd", "2c", 0, 0.5, 0.25], ["Ge", "2b", 0, 0, 0.5], ["Ge", "2d", 0, 0.5, 0.75], ["P", "8g", 0.2247, 0.2538, 0.8854]], "relaxed_in": "r²SCAN", "starting_structure": "a calculated one from the Open Quantum Materials Database"}, "ground_state": {"method": "r²SCAN", "program": "dft", "energy_above_hull_meV_per_atom": 44, "magnetic_order": "none"}, "notes_on_the_results": {"notes": ["The longitudinal e is largest in size along (x, y, z) = (0.65, 0.50, 0.58), at +0.09 C/m². Of that, +0.72 comes from the electrons with the atoms held, and −0.63 from the atoms' shifts.", "A plate's most nearly longitudinal thickness vibration has a coupling k² of under 0.1%, however the plate is cut. A shear thickness vibration's k² is up to 0.1%, with the normal along (x, y, z) = (0.12, 0.69, 0.71). Its motion is along (x, y, z) = (0.99, −0.11, −0.09), with an e of 0.08 C/m² in size and a stiffness at zero field of 63.3 GPa. The static permittivity along that normal is 12.2.", "In a film that its substrate holds in the plane, the transverse coefficient e₃₁,f, which is the charge on its faces for a stretch in the plane, is up to 0.11 C/m² in size, with the film's normal along c. With that normal, e₃₁,f is −0.11 C/m² for a stretch along (x, y, z) = (−0.53, 0.85, 0.00), against +0.11 for one across that. Of the −0.11, −0.62 comes from the electrons with the atoms held, and +0.51 from the atoms' shifts. The harvesting figure e₃₁,f²/ε is up to 0.11 GPa, with the normal along c, where the film's relative permittivity is 12.4.", "In size, the largest longitudinal d is 0.7 pC/N, along (x, y, z) = (0.68, 0.45, 0.58). The largest voltage coefficient g of a plate with electrodes on its faces, which is d over the free crystal's permittivity, both along its normal, is 6.6 mV m/N, along (x, y, z) = (0.68, 0.45, 0.57). The largest shear coefficient of any cut is 2.0 pC/N in size, with the field along c, and the shear in the plane normal to the field. The crystal isn't polar, so an equal pressure on all sides gives no polarisation.", "The electrons' and the atoms' parts largely cancel, so e and the figures that follow from it are rough."]}, "run_times": {"this_property": ["r²SCAN DFPT Γ-point phonons, permittivity and Born charges with their ground state (8 atoms, 5×5×5 k-mesh, further k-points of its own for the field's response): 23 s on 16 vCPUs (AMD EPYC).", "r²SCAN single point with Berry-phase polarisation, 5 runs (8 atoms, 6×6×6 k-mesh): 26 to 74 s each on 4 vCPUs, summing to 4.1 min.", "Together these used 23 vCPU-minutes."]}}